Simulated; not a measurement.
{"formula": "PtAu2Sn2Bi2", "space_group": "C2/m", "property": "plasma frequency and Fermi velocity", "method": {"name": "r²SCAN", "program": "The DFT code and BoltzTraP2 26.3.1", "known_error": "In our tests on 28 metals, its plasma frequencies missed the measured ones by 13% in the median and were mostly too high, most of all in the magnets Fe and FeSn, at 1.7 and 2.6 times the measured."}, "notes": ["BoltzTraP2 interpolated the bands from 5271 irreducible k-points. The sums over the Fermi surface are at 300 K, without spin–orbit coupling. The plasma frequency is Drude's, unscreened. All electrons are taken to have one mean free path λ, which isn't calculated. Correlations that make electrons heavier are left out."], "values": {"plasma_frequency_eV": 6.2, "rms_fermi_velocity_1e5_m_per_s": 9.96, "resistivity_times_mean_free_path_1e-16_ohm_m2": 13.5, "lowest_plasma_frequency_eV": 4.7, "highest_plasma_frequency_eV": 7.17, "resistivity_times_mean_free_path_along_best_axis_1e-16_ohm_m2": 10.5, "resistivity_times_mean_free_path_along_worst_axis_1e-16_ohm_m2": 22.0}, "structure": {"cell": {"a": 12.512, "b": 4.184, "c": 8.769, "beta": 131.95}, "sites": [["Pt", "2a", 0, 0, 0], ["Au", "4i", 0.1154, 0, 0.7199], ["Sn", "4i", 0.4104, 0, 0.0873], ["Bi", "4i", 0.2787, 0, 0.3783]], "relaxed_in": "r²SCAN", "starting_structure": "a calculated one from the Alexandria database"}, "ground_state": {"method": "r²SCAN", "program": "dft", "energy_above_hull_meV_per_atom": 77, "magnetic_order": "none"}, "notes_on_the_results": {"notes": ["The plasma frequency is 7.17 eV along b, 6.45 at 5° from [10−1] and 4.70 at 21° from [101], with a root mean square of 6.20. On their own k-mesh, these sums have 0.36 states per eV and atom at the Fermi level.", "The resistivity times λ is 10.5 × 10⁻¹⁶ Ω m² along b, 12.2 at 5° from [10−1] and 22.0 at 21° from [101], with a harmonic mean of 13.5.", "The remaining notes are on the crystal's structure and ground state.", "The crystal's relaxation began in space group P-1 with 7 atoms in the primitive cell, and ended within 0.03 Å of the higher symmetry of space group C2/m."]}, "run_times": {"this_property": ["r²SCAN single point with band energies, 11 runs (7 atoms, 300 k-points): from 12 s (bands at 244 k-points) to 62 s (bands at 1,318 k-points) on 16 vCPUs, summing to 4.5 min.", "BoltzTraP2, band interpolation and Boltzmann transport, 3 runs (7 atoms, 6 bands): from 12 s (244 irreducible k-points) to 23 s (1,850 irreducible k-points) on 4 vCPUs (Intel Xeon), summing to 50 s.", "BoltzTraP2, band interpolation and Boltzmann transport (7 atoms, 6 bands, 5,271 irreducible k-points): 76 s on 32 vCPUs (AMD EPYC).", "Together these used 1.9 vCPU-hours."]}}